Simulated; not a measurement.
{"formula": "Ca2MgPd3Sb4", "space_group": "P-4m2", "property": "Mössbauer parameters", "of": {"nucleus": "121Sb"}, "method": {"name": "r²SCAN", "program": "dft", "known_error": "In our tests its isomer shifts missed 16 measured ones by 0.5 mm/s on average, and its quadrupole couplings missed 83 measured ones of various elements, three of them Sb's, by 10% in the median."}, "notes": ["The parameters are for atoms at rest. Velocities are for the γ ray of 37.13 keV. The coupling is eQVzz, for the ground level's tabulated quadrupole moment Q of −543 mb (Stone, IAEA, INDC(NDS)-0833, 2021). A site's number counts its element's sites in the structure's order.", "The isomer shift is against InSb, from the density at the nucleus by a straight line that is fitted to the measured shifts of 16 sites. In our tests that line put InSb itself at +0.47 mm/s, and not at zero. How well it ranks similar crystals hasn't been tested.", "Spin–orbit coupling is left out, which can move the gradients at and beside Sb. In our tests it moved some heavy elements' by next to nothing, and Bi's in Bi₂Se₃ by over half."], "structure": {"cell": {"a": 4.413, "c": 11.905}, "sites": [["Ca", "2g", 0, 0.5, 0.2498], ["Mg", "1a", 0, 0, 0], ["Pd", "1b", 0.5, 0.5, 0], ["Pd", "2g", 0, 0.5, 0.6345], ["Sb", "1c", 0.5, 0.5, 0.5], ["Sb", "1d", 0, 0, 0.5], ["Sb", "2g", 0, 0.5, 0.8549]], "relaxed_in": "r²SCAN", "starting_structure": "a calculated one from the Alexandria database"}, "values": {"sites": {"Sb1": {"isomer_shift_mm_per_s": -0.92, "quadrupole_coupling_mm_per_s": 9.42, "Vzz_1e21_V_per_m2": -21.5, "asymmetry": 0, "Vzz_axis": "along c"}, "Sb2": {"isomer_shift_mm_per_s": -1.17, "quadrupole_coupling_mm_per_s": 10.72, "Vzz_1e21_V_per_m2": -24.5, "asymmetry": 0, "Vzz_axis": "along c"}, "Sb3": {"isomer_shift_mm_per_s": 1.74, "quadrupole_coupling_mm_per_s": -4.91, "Vzz_1e21_V_per_m2": 11.2, "asymmetry": 0.32, "Vzz_axis": "at right angles to c"}}, "mean_isomer_shift_mm_per_s": 0.35}, "ground_state": {"method": "r²SCAN", "program": "dft", "energy_above_hull_meV_per_atom": 69, "magnetic_order": "none"}, "notes_on_the_results": {"notes": ["By Löwdin's projections, Sb1's valence shell holds 1.67 s and 3.42 p electrons, of which the p orbital along the axis of Vzz holds 1.35 electrons, and the two across it 1.03 each on average; Sb2's valence shell holds 1.68 s and 3.39 p electrons, of which the p orbital along the axis of Vzz holds 1.36 electrons, and the two across it 1.02 each on average; Sb3's valence shell holds 1.61 s and 4.20 p electrons, of which the p orbital along the axis of Vzz holds 1.31 electrons, and the two across it 1.44 each on average. These counts move charge from anions to cations, so they compare only between sites with like neighbours, and to about 0.03 electron. In our tests such counts followed large changes of a gradient, but not always those of about 10%. In a few test crystals an s electron was worth about −19 mm/s of shift, and a p electron +1."]}, "run_times": {"this_property": ["r²SCAN single point with electric field gradients (10 atoms, 1,690 k-points): 21 s on 16 vCPUs (AMD EPYC).", "r²SCAN single point with electric field gradients (10 atoms, 800 k-points): 67 s on 4 vCPUs (Intel Xeon).", "r²SCAN single point (10 atoms, 384 k-points): 41 s on 4 vCPUs (AMD EPYC).", "Together these used 13 vCPU-minutes."]}}